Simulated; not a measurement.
{"formula": "MnFe15", "space_group": "Pm-3m", "property": "thermal expansion", "method": {"name": "the quasi-harmonic approximation to first order (Grüneisen's relation), by finite displacements in r²SCAN", "program": "The DFT code for the forces and stresses, with our own scripts for the phonons and their sums", "known_error": "In our test of r²SCAN on 24 metals, mostly elements, the mean coefficient near 300 K was typically 10% from the measured one, and nine in ten were within 27%."}, "notes": ["The phonons are frozen waves at one special wavevector, in a supercell of 32 atoms, with the crystal pulled and pushed by up to 0.8%.", "The modes and the stiffness are kept as at 0 K, so above 300 K a real crystal's coefficient usually rises further than these do.", "The full quasi-harmonic approximation, which lets the crystal soften as it swells, is no surer than the first order. Here the full approximation takes each frequency as a straight line in the strain. In our test on seven cubic crystals, a fifth to a third of its rise over the first-order value came from that simplification.", "In our test, a finer set of wavevectors typically moved the Grüneisen parameter of a group of modes by under 0.1, but by up to 0.4, and its mean frequency by up to 6%.", "The listed modes are at the volume of 0 K, and their Grüneisen parameters are for pressure from all sides. A single mode's is less sure than a group's, above all at a low frequency.", "Left out are defects, melting and other changes of phase, and any anharmonicity beyond the modes' shift with strain.", "The spins are held in their order of 0 K at every temperature, so the change of volume as that order is lost, as in Invar, is left out too, as is their heat capacity.", "In our test the first-order coefficient in plain r²SCAN was 15% too low for Ti, and 11% for Cu.", "In our test of r²SCAN on magnetic metals, the mean coefficient was 1% too high for Fe, 18% too high for Co, 19% too low for Ni (against values from memory), and 2.4 times the measured one for Cr, which is near its Néel point.", "A mean coefficient is over the directions, and at one temperature unless a range is named. The bulk moduli are Reuss's bound. Those at 0 and 300 K are the static lattice's at those temperatures' volumes, so they have only the softening that comes from swelling. The modes are grouped by frequency, and their Grüneisen parameters are weighted by heat capacity. Those, the thermal pressures and any compliances are at the volume of 0 K with zero-point motion, and the mean coefficient is the thermal pressure over three times the modulus there.", "The remaining notes are on the crystal's structure and ground state.", "r²SCAN puts the magnetic metals Cr, Fe and Co too low in energy beside many of their compounds, so one that has been made can seem unstable, most of all where that element is among its competing phases.", "r²SCAN can give a metal moments that are too large, or that the real one lacks, and can choose the wrong order."], "values": {"mean_linear_expansion_at_300_K_1e-6_per_K": 12.9, "mean_linear_expansion_by_temperature_1e-6_per_K": {"100 K": 6.8, "200 K": 11.4, "300 K": 12.9, "400 K": 13.5, "500 K": 13.8, "700 K": 14.3, "1000 K": 14.7, "1300 K": 15.0}, "mean_linear_expansion_from_300_to_1000_K_1e-6_per_K": 14.1, "fully_quasi_harmonic_expansion_at_300_K_1e-6_per_K": 13.7, "electrons_part_of_expansion_1e-6_per_K": 0.3, "mean_gruneisen_parameter_at_300_K": 1.82, "mean_frequency_by_third_of_the_modes_cm-1": {"lowest": 151, "middle": 216, "highest": 279}, "gruneisen_parameter_by_third_of_the_modes": {"lowest": 1.9, "middle": 1.6, "highest": 2.0}, "part_of_mean_expansion_by_third_of_the_modes_1e-6_per_K": {"lowest": 4.6, "middle": 3.6, "highest": 4.4}, "thermal_pressure_at_300_K_MPa_per_K": 5.9, "zero_point_swelling_percent_of_volume": 0.64, "volume_at_300_K_Å3_per_atom": 11.93, "density_at_300_K_g_per_cm3": 7.76, "static_bulk_modulus_GPa": 157, "bulk_modulus_at_0_K_GPa": 153, "bulk_modulus_at_300_K_GPa": 148, "heat_capacity_at_constant_pressure_at_300_K_J_per_K_mol_atoms": 23.7, "specific_heat_at_300_K_J_per_g_K": 0.424, "electrons_part_of_heat_capacity_J_per_K_mol_atoms": 0.4, "calculated_wavevectors": [{"at": "X", "modes_as_cm-1_and_gruneisen_parameter": [[102, 1.6], [102, 1.6], [104, 2.0], [104, 2.0], [143, 2.3], [147, 1.9], [159, 1.8], [159, 1.8], [166, 2.2], [167, 1.9], [171, 1.74], [171, 1.74], [172, 1.41], [173, 2.11], [185, 1.89], [185, 1.89], [188, 1.74], [188, 1.74], [202, 1.65], [205, 1.44], [205, 1.44], [206, 1.4], [206, 1.4], [208, 1.49], [210, 1.06], [218, 1.69], [218, 1.82], [220, 1.85], [228, 1.79], [237, 1.25], [259, 1.53], [259, 1.53], [263, 1.77], [263, 1.77], [264, 1.8], [273, 2.37], [276, 2.2], [276, 2.2], [279, 2.13], [279, 2.13], [280, 2.06], [280, 2.06], [280, 2.17], [280, 2.01], [281, 2.14], [292, 1.79], [298, 1.74], [298, 1.74]]}]}, "structure": {"cell": {"a": 5.732}, "sites": [["Mn", "1a", 0, 0, 0], ["Fe", "1b", 0.5, 0.5, 0.5], ["Fe", "3c", 0, 0.5, 0.5], ["Fe", "3d", 0.5, 0, 0], ["Fe", "8g", 0.2528, 0.2528, 0.2528]], "relaxed_in": "r²SCAN", "starting_structure": "a guess, made by putting other elements into another crystal's structure, and relaxing or resizing it with learned potentials"}, "ground_state": {"method": "r²SCAN", "program": "dft", "energy_above_hull_meV_per_atom": 25, "magnetic_order": "ferrimagnetic"}, "notes_on_the_results": {"notes": ["The wavevectors were chosen by the learned potential PET-OMat, which gives 12.0 × 10⁻⁶/K for the mean coefficient at 300 K, on a structure that the potential relaxed and DFT didn't. In our tests such a set typically missed a denser one's mean coefficient by 1%, and one time in ten by 4%.", "No mode at these wavevectors has a negative Grüneisen parameter.", "In DFT the crystal has no imaginary mode at the wavevectors that were calculated for these numbers, near the volume that zero-point motion gives it. The electrons are smeared by 0.25 eV, which can hide an instability that comes from states near the Fermi level. The crystal is stable throughout the zone in the learned potential PET-OMat, on a structure that the potential relaxed and DFT didn't.", "A separate calculation of its harmonic spectrum, by frozen waves, found no imaginary mode at its own wavevectors."]}, "run_times": {"this_property": ["The learned potential PET-OMat, relaxation, and quasi-harmonic phonons in supercells (16-atom unit cell): 76 s on 4 vCPUs (AMD EPYC).", "r²SCAN single point, 8 runs (16 atoms, 256 k-points, spin-polarised): 53 to 57 s each on 4 vCPUs (Intel Xeon), summing to 7.3 min.", "r²SCAN single point, 10 runs (32 atoms, 64 k-points, spin-polarised): 68 s to 5.7 min each on 16 vCPUs, summing to 34 min.", "Together these used 9.5 vCPU-hours."]}}